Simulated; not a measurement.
{"formula": "Ga2O3", "space_group": "R-3", "property": "Bader charges", "method": {"name": "r²SCAN, with Bader's analysis of the density", "program": "our DFT code", "known_error": "In our tests on over 100 crystals, our DFT code's and VASP's mean charges of an element differed by 0.01 e in the median, and by about 0.3 e at most, in perchlorates, where our DFT code's match a calculation with all the electrons."}, "notes": ["Sites are numbered by element in the order of the structure's list, and are given only where an element's atoms differ by 0.05 e or more.", "A Bader charge is not an oxidation state: in a salt it's usually smaller, and in an alloy it also counts how the atoms share the space.", "Our own script averages the atoms' charges, and gives any maximum of the density on a bond between two like atoms of a non-metal or metalloid to those atoms.", "The remaining notes are on the crystal's structure and ground state.", "The gap in r²SCAN is typically 20 to 30% too narrow, by our tests."], "caution": "The crystal's structure or ground state is in some doubt; see the notes after the results.", "values": {"mean_charges_e": {"Ga": 1.99, "O": -1.33}, "charges_of_unlike_sites_e": {"Ga1": 2.04, "Ga2": 2.01, "Ga3": 1.96}, "mean_basin_volumes_Å3": {"Ga": 7.3, "O": 12.0}}, "structure": {"cell": {"a": 5.024, "c": 13.85}, "sites": [["Ga", "3a", 0, 0, 0], ["Ga", "3b", 0, 0, 0.5], ["Ga", "6c", 0, 0, 0.2005], ["O", "18f", 0.0145, 0.3133, 0.0913]], "relaxed_in": "r²SCAN", "starting_structure": "a calculated one from the Alexandria database"}, "ground_state": {"method": "r²SCAN", "program": "our DFT code", "energy_above_hull_meV_per_atom": 88, "magnetic_order": "none"}, "notes_on_the_results": {"notes": ["The remaining notes are on the crystal's structure and ground state.", "The crystal lies 88 meV per atom above another structure of this formula, a measured one (COD 2004987) in space group C2/m."]}, "run_times": {"this_property": ["Our DFT code, r²SCAN single point with Bader charges (10 atoms, 432 k-points): 13 s on 4 vCPUs (AMD EPYC)."]}}